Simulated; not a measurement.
{"series": "Core levels after adsorption of the β-diketones on bare W(110)", "what_changes": "the end groups", "about": "These values are gathered from the members' own records, and the series may have further members that aren't given here. A pair of members is compared in the methods that have both. The methods disagree on it if two put it in opposite orders, each by more than any stated margin, and it's otherwise too close to tell if one is within that margin. Signs are counted likewise. A percentage is null where the mean size is within the margin. Agreement between methods doesn't show that they're right.", "quantities": [{"quantity": "O 1s binding energy from the Fermi level, in eV", "methods_and_checks": ["Plane-wave PAW DFT in VASP 6.6.1, as the difference of total energies with and without a core hole, corrected on a surface for the hole's periodic images. Each functional takes the same structure, which r²SCAN+rVV10 in our DFT code relaxed, mostly from a learned potential's proposal. Each element's binding energies are tied to one measured line, so the functionals' agreement on their size shows little, and it's their changes between members that test them. The runs have a frozen core, and on our test molecules r²SCAN's 2p shifts of Al, Si, P and S were on average 6 to 7% larger than all-electron PySCF's, by up to 0.6 eV, and some metals' were off by as large a share or more. A small shift whose initial- and final-state parts nearly cancel can be off by a larger one. A member with unlike atoms of an element gives the sort that its note names. Unless the quantity names an element, that atom can be of another element from one member to the next, as the one that binds comes first. Outside metals each face has its own zero, its vacuum level, so a change of binding energy between faces includes that of their potentials, and spectra wouldn't show it as it stands. Members can differ in their site and coverage, and their own records have the known errors."], "members": [{"member": "Hacac", "note": "1s of O in Hacac, bonded to C, and to W of the surface; its sort is unchecked against measurements", "r²SCAN": 531.2, "RPBE": 531.24, "PBEsol": 531.42}, {"member": "Hhfac", "note": "1s of O in Hhfac, bonded to C, and to W of the surface; its sort is unchecked against measurements", "r²SCAN": 531.14, "RPBE": 531.17, "PBEsol": 531.34}], "agreement": {"margin": 0.1, "all methods": {"on_each_member's_sign": {"agree": 2, "disagree": 0}, "on_each_pair's_order": {"agree": 0, "disagree": 0, "too_close_to_tell": 1}}, "RPBE against r²SCAN": {"on_each_member's_sign": {"agree": 2, "disagree": 0}, "on_each_pair's_order": {"agree": 0, "disagree": 0, "too_close_to_tell": 1}, "mean_difference": 0.035, "mean_absolute_difference_as_percent_of_the_mean_size": 0.0, "mean_absolute_difference_in_changes_between_members_as_percent_of_their_mean_size": null}, "PBEsol against r²SCAN": {"on_each_member's_sign": {"agree": 2, "disagree": 0}, "on_each_pair's_order": {"agree": 0, "disagree": 0, "too_close_to_tell": 1}, "mean_difference": 0.21, "mean_absolute_difference_as_percent_of_the_mean_size": 0.0, "mean_absolute_difference_in_changes_between_members_as_percent_of_their_mean_size": null}}}, {"quantity": "shift of the named atom's line from the free molecule's, in eV", "methods_and_checks": ["Plane-wave PAW DFT in VASP 6.6.1, as the difference of total energies with and without a core hole, corrected on a surface for the hole's periodic images. Each functional takes the same structure, which r²SCAN+rVV10 in our DFT code relaxed, mostly from a learned potential's proposal. Each element's binding energies are tied to one measured line, so the functionals' agreement on their size shows little, and it's their changes between members that test them. The runs have a frozen core, and on our test molecules r²SCAN's 2p shifts of Al, Si, P and S were on average 6 to 7% larger than all-electron PySCF's, by up to 0.6 eV, and some metals' were off by as large a share or more. A small shift whose initial- and final-state parts nearly cancel can be off by a larger one. A member with unlike atoms of an element gives the sort that its note names. Unless the quantity names an element, that atom can be of another element from one member to the next, as the one that binds comes first. Outside metals each face has its own zero, its vacuum level, so a change of binding energy between faces includes that of their potentials, and spectra wouldn't show it as it stands. Members can differ in their site and coverage, and their own records have the known errors."], "members": [{"member": "Hacac", "note": "1s of O in Hacac, bonded to C, and to W of the surface; counted from free Hacac's O bonded to C; its sort is unchecked against measurements", "RPBE": -1.21, "PBEsol": -1.0}, {"member": "Hhfac", "note": "1s of F in Hhfac, bonded to C, and to W of the surface; counted from free Hhfac's F bonded to C (the mean of 3 such atoms, at 694.56 eV in r²SCAN, which lie from 694.52 to 694.63); its sort is unchecked against measurements", "r²SCAN": -2.32, "RPBE": -2.45, "PBEsol": -2.35}]}, {"quantity": "C 1s binding energy from the Fermi level, in eV", "methods_and_checks": ["Plane-wave PAW DFT in VASP 6.6.1, as the difference of total energies with and without a core hole, corrected on a surface for the hole's periodic images. Each functional takes the same structure, which r²SCAN+rVV10 in our DFT code relaxed, mostly from a learned potential's proposal. Each element's binding energies are tied to one measured line, so the functionals' agreement on their size shows little, and it's their changes between members that test them. The runs have a frozen core, and on our test molecules r²SCAN's 2p shifts of Al, Si, P and S were on average 6 to 7% larger than all-electron PySCF's, by up to 0.6 eV, and some metals' were off by as large a share or more. A small shift whose initial- and final-state parts nearly cancel can be off by a larger one. A member with unlike atoms of an element gives the sort that its note names. Unless the quantity names an element, that atom can be of another element from one member to the next, as the one that binds comes first. Outside metals each face has its own zero, its vacuum level, so a change of binding energy between faces includes that of their potentials, and spectra wouldn't show it as it stands. Members can differ in their site and coverage, and their own records have the known errors."], "members": [{"member": "Hacac", "note": "1s of C in Hacac, bonded to O and 2 C, and to 2 W of the surface; its sort is unchecked against measurements", "r²SCAN": 286.27, "RPBE": 286.26, "PBEsol": 286.41}, {"member": "Hhfac", "note": "1s of C in Hhfac, bonded to O and 2 C, and to W of the surface; its sort is unchecked against measurements", "r²SCAN": 285.59, "RPBE": 285.57, "PBEsol": 285.72}], "agreement": {"margin": 0.1, "all methods": {"on_each_member's_sign": {"agree": 2, "disagree": 0}, "on_each_pair's_order": {"agree": 1, "disagree": 0}}, "RPBE against r²SCAN": {"on_each_member's_sign": {"agree": 2, "disagree": 0}, "on_each_pair's_order": {"agree": 1, "disagree": 0}, "mean_difference": -0.015, "mean_absolute_difference_as_percent_of_the_mean_size": 0.0, "mean_absolute_difference_in_changes_between_members_as_percent_of_their_mean_size": 1.5}, "PBEsol against r²SCAN": {"on_each_member's_sign": {"agree": 2, "disagree": 0}, "on_each_pair's_order": {"agree": 1, "disagree": 0}, "mean_difference": 0.135, "mean_absolute_difference_as_percent_of_the_mean_size": 0.0, "mean_absolute_difference_in_changes_between_members_as_percent_of_their_mean_size": 1.5}}}, {"quantity": "shift from the substrate's own line, of a surface atom that the species has changed, in eV", "methods_and_checks": ["Plane-wave PAW DFT in VASP 6.6.1, as the difference of total energies with and without a core hole, corrected on a surface for the hole's periodic images. Each functional takes the same structure, which r²SCAN+rVV10 in our DFT code relaxed, mostly from a learned potential's proposal. Each element's binding energies are tied to one measured line, so the functionals' agreement on their size shows little, and it's their changes between members that test them. The runs have a frozen core, and on our test molecules r²SCAN's 2p shifts of Al, Si, P and S were on average 6 to 7% larger than all-electron PySCF's, by up to 0.6 eV, and some metals' were off by as large a share or more. A small shift whose initial- and final-state parts nearly cancel can be off by a larger one. A member with unlike atoms of an element gives the sort that its note names. Unless the quantity names an element, that atom can be of another element from one member to the next, as the one that binds comes first. Outside metals each face has its own zero, its vacuum level, so a change of binding energy between faces includes that of their potentials, and spectra wouldn't show it as it stands. Members can differ in their site and coverage, and their own records have the known errors."], "members": [{"member": "Hacac", "note": "4f7/2 of surface W bonded to 10 W, and to O of the species; its sort is unchecked against measurements", "r²SCAN": 0.02, "RPBE": 0.01, "PBEsol": 0.02}, {"member": "Hhfac", "note": "4f7/2 of surface W bonded to 10 W, and to O of the species; its sort is unchecked against measurements", "r²SCAN": -0.01, "RPBE": 0.0, "PBEsol": 0.01}], "agreement": {"margin": 0.1, "all methods": {"on_each_member's_sign": {"agree": 0, "disagree": 0, "too_close_to_tell": 2}, "on_each_pair's_order": {"agree": 0, "disagree": 0, "too_close_to_tell": 1}}, "RPBE against r²SCAN": {"on_each_member's_sign": {"agree": 0, "disagree": 0, "too_close_to_tell": 2}, "on_each_pair's_order": {"agree": 0, "disagree": 0, "too_close_to_tell": 1}, "mean_difference": 0.0, "mean_absolute_difference_as_percent_of_the_mean_size": null, "mean_absolute_difference_in_changes_between_members_as_percent_of_their_mean_size": null}, "PBEsol against r²SCAN": {"on_each_member's_sign": {"agree": 0, "disagree": 0, "too_close_to_tell": 2}, "on_each_pair's_order": {"agree": 0, "disagree": 0, "too_close_to_tell": 1}, "mean_difference": 0.01, "mean_absolute_difference_as_percent_of_the_mean_size": null, "mean_absolute_difference_in_changes_between_members_as_percent_of_their_mean_size": null}}}]}